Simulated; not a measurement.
{"formula": "Tl2SnAs2O6", "space_group": "P-3m1", "property": "orbital make-up of the electronic states", "method": {"name": "r²SCAN+rVV10, with Löwdin's projections of the states", "program": "our DFT code", "known_error": "In our tests on 61 crystals, our DFT code and VASP agreed within 0.05 eV on a centre and 1 point on a share nine times in ten, but another choice of orbitals often changes a share by 10 to 60% of itself, and typically moves a centre by 0.1 eV, or by 0.3 for an early metal's d and 0.7 for a metal's p."}, "notes": ["Our DFT code projects the states on free atoms' orbitals, made orthogonal by Löwdin's method, and our own script averages over energy, so counts and shares are approximate.", "A shell's centre is the mean energy of the middle 80% of its filled states, over all its element's atoms, and its marks are the means around their 10% and 90% points. Its count includes its share of the bonds, so a formally empty shell has one too.", "What a shell has below the lowest energy that is counted, as in the 2s bands of N, O and F, is left out, so its count can be short.", "Energies are from the valence-band top, and states are counted down to −12 eV, or −17 for Tl 6s, Sn 5s and As 4s. A shell may have gaps between its marks, so its centre is a mean and needn't be a level. Weight in a distant band can pull a mark far out, and the centre too.", "The shares of the highest filled and the lowest empty state are means over any states that are degenerate with them. Those within 0.3 eV can differ, since a flatter band nearby can outweigh that state.", "The rest of the states lies in shells that aren't named, such as most elements' outer s, or in no orbital, as between the atoms.", "These states are calculated without spin–orbit coupling, which would split Sn 5p and Tl 6p.", "The remaining notes are on the crystal's structure and ground state.", "The gap in r²SCAN+rVV10 is typically 20 to 30% too narrow, by our tests.", "With spin–orbit coupling a gap in r²SCAN+rVV10 is usually too narrow, so it needn't be nearer the real one than the gap without."], "structure": {"cell": {"a": 5.566, "c": 6.802}, "sites": [["Tl", "2d", "1/3", "2/3", 0.3806], ["Sn", "1a", 0, 0, 0], ["As", "2d", "1/3", "2/3", 0.9332], ["O", "6i", 0.171, 0.829, 0.8125]], "relaxed_in": "r²SCAN+rVV10", "starting_structure": "a calculated one, made by putting other elements into a structure from the Materials Project or the Crystallography Open Database and relaxing it with the learned potential PET-OMat"}, "values": {"filled_shells": {"Tl 6s": {"electrons_per_atom": 1.8, "centre_eV": -3.51, "lower_mark_eV": -5.7, "upper_mark_eV": -1.0}, "Tl 6p": {"electrons_per_atom": 0.7, "centre_eV": -2.77, "lower_mark_eV": -6.3, "upper_mark_eV": -0.4}, "Sn 5s": {"electrons_per_atom": 0.7, "centre_eV": -7.4, "lower_mark_eV": -9.8, "upper_mark_eV": -5.5}, "Sn 5p": {"electrons_per_atom": 0.9, "centre_eV": -4.98, "lower_mark_eV": -7.4, "upper_mark_eV": -3.2}, "As 4s": {"electrons_per_atom": 1.2, "centre_eV": -7.48, "lower_mark_eV": -10.1, "upper_mark_eV": -0.4}, "As 4p": {"electrons_per_atom": 1.8, "centre_eV": -4.29, "lower_mark_eV": -6.6, "upper_mark_eV": -0.4}, "O 2p": {"electrons_per_atom": 4.9, "centre_eV": -3.21, "lower_mark_eV": -6.7, "upper_mark_eV": -1.2}}, "shares_within_0.3_eV_of_the_valence_band_top_percent": {"O 2p": 49, "As 4p": 16, "Tl 6s": 13, "As 4s": 13, "Tl 6p": 6, "the rest": 3}, "shares_within_0.3_eV_of_the_conduction_band_bottom_percent": {"Tl 6p": 60, "As 4p": 12, "O 2p": 11, "Tl 6s": 2, "Sn 5s": 2, "the rest": 13}, "shares_of_the_highest_filled_state_percent": {"O 2p": 53, "As 4p": 17, "As 4s": 14, "Tl 6s": 10, "Tl 6p": 4, "the rest": 3}, "shares_of_the_lowest_empty_state_percent": {"Tl 6p": 57, "As 4p": 15, "O 2p": 7, "Tl 6s": 4, "Sn 5s": 2, "the rest": 15}}, "ground_state": {"method": "r²SCAN+rVV10", "program": "our DFT code", "energy_above_hull_meV_per_atom": 17, "magnetic_order": "none"}, "run_times": {"this_property": ["Our DFT code, r²SCAN+rVV10 single point with density of states (11 atoms, 100 k-points, 1,152-point k-mesh for the density of states): 17 s on 16 vCPUs (Intel Xeon)."]}}